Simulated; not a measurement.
{"formula": "Sr2As6O11", "space_group": "P1", "property": "relaxed structure and formation energy", "method": {"name": "r²SCAN", "program": "dft", "known_error": "On oxides and halides in our tests, it missed measured formation enthalpies by 0.07 eV per atom and volumes by 1% on average. Its competing phases and elements may have used any of our builds. Put on one zero, their energies agreed within 0.13 meV per atom in nine of ten, but about one magnetic run in fifty ended in another state."}, "notes": ["A learned potential took the relaxation's first steps, and DFT finished it. No distortion of lower symmetry was looked for, except any that an order of spins or orbitals brings, so the crystal may be unstable against one.", "The hull is built from a list of measured and predicted phases of these elements, in the same method. Most of those were relaxed by a learned potential and then loosely by DFT, which in a few left the potential's cell as it was.", "A label such as Sr1 counts that element's sites, in the structure's order.", "The formation energy is relative to fcc Sr (ferromagnetic in r²SCAN, unlike the real metal; the moments lower that metal by about 8 meV per Sr atom), black As (not its usual form) and O₂ molecules.", "Our list of phases has no other structure of this formula, so none was compared.", "The gap in r²SCAN is typically 20 to 30% too narrow, by our tests."], "values": {"formation_energy_eV_per_atom": -1.777, "energy_above_hull_meV_per_atom": 5, "cohesive_energy_eV_per_atom": 4.52, "band_gap_eV": 3.47, "gap_is_direct": false, "least_direct_gap_eV": 3.71, "density_g_per_cm3": 4.42, "volume_Å3_per_atom": 15.82, "magnetic_order": "none", "dimensions_of_bonding": 3, "is_polar": true, "nearest_neighbours_Å": {"As–O": 1.67, "Sr–O": 2.51}, "neighbours": {"Sr1": "10 O at 2.51 to 2.95 Å", "Sr2": "8 O at 2.57 to 2.79 Å [1 more O at 3.23 Å]", "As1, As2, As3 and As6": "3 O at 1.67 to 1.87 Å [AsO₃ trigonal pyramid]", "As4 and As5": "3 O at 1.68 to 1.90 Å [AsO₃ trigonal pyramid]", "O1 and O2": "1 As at 1.68 to 1.70 Å and 2 Sr at 2.51 to 2.78 Å", "O3": "1 As at 1.67 Å and 1 Sr at 2.53 Å", "O4, O6, O8 and O11": "2 As at 1.77 to 1.88 Å (113 to 125° apart) and 1 Sr at 2.70 to 2.80 Å", "O5, O9 and O10": "2 As at 1.79 to 1.90 Å (115 to 119° apart) and 2 Sr at 2.66 to 2.95 Å", "O7": "1 As at 1.69 Å and 3 Sr (1 at 2.59, 1 at 2.78 and 1 at 2.84 Å)"}, "shortest_distances_of_other_pairs_Å": {"Sr–Sr": 3.8}, "lowest_mixture_of_other_formulas": [{"formula": "SrAs2O4", "space_group": "C2", "share_of_atoms": 0.737, "formation_energy_eV_per_atom": -1.966, "structure_is_by_analogy": true}, {"formula": "As2O3", "space_group": "P2_1/c", "share_of_atoms": 0.263, "formation_energy_eV_per_atom": -1.265, "structure_is_from": "the Materials Project"}], "energy_above_that_mixture_meV_per_atom": 5}, "structure": {"cell": {"a": 5.206, "b": 6.895, "c": 8.998, "alpha": 70.06, "beta": 84.93, "gamma": 82.23}, "sites": [["Sr", "1a", 0, 0, 0], ["Sr", "1a", 0.4536, 0.6241, 0.8458], ["As", "1a", 0.0386, 0.9151, 0.5452], ["As", "1a", 0.4752, 0.7053, 0.3458], ["As", "1a", 0.4963, 0.1886, 0.2569], ["As", "1a", 0.5069, 0.1588, 0.7162], ["As", "1a", 0.9704, 0.4447, 0.1708], ["As", "1a", 0.979, 0.4305, 0.6253], ["O", "1a", 0.0127, 0.6357, 0.9973], ["O", "1a", 0.1131, 0.9737, 0.7042], ["O", "1a", 0.2036, 0.7481, 0.2474], ["O", "1a", 0.2275, 0.2472, 0.1308], ["O", "1a", 0.233, 0.3357, 0.7656], ["O", "1a", 0.3563, 0.773, 0.5235], ["O", "1a", 0.5166, 0.9645, 0.893], ["O", "1a", 0.6258, 0.9482, 0.2361], ["O", "1a", 0.7089, 0.3353, 0.1018], ["O", "1a", 0.7331, 0.3168, 0.7689], ["O", "1a", 0.8899, 0.6741, 0.6577]], "relaxed_in": "r²SCAN", "before_relaxation": {"source": "a guess, made by putting other elements into another crystal's structure, and relaxing or resizing it with learned potentials", "space_group": "P1", "cell": {"a": 5.21, "b": 6.893, "c": 8.934, "alpha": 70.79, "beta": 85.29, "gamma": 82.48}, "sites": [["Sr", "1a", 0, 0, 0], ["Sr", "1a", 0.4617, 0.6189, 0.8514], ["As", "1a", 0.0408, 0.909, 0.5466], ["As", "1a", 0.477, 0.7078, 0.3442], ["As", "1a", 0.5071, 0.1878, 0.2595], ["As", "1a", 0.5093, 0.1555, 0.7166], ["As", "1a", 0.9788, 0.4462, 0.1729], ["As", "1a", 0.9833, 0.4236, 0.6281], ["O", "1a", 0.0169, 0.6345, 0.9981], ["O", "1a", 0.1122, 0.974, 0.7055], ["O", "1a", 0.2009, 0.7565, 0.2488], ["O", "1a", 0.2373, 0.2502, 0.1324], ["O", "1a", 0.2373, 0.3317, 0.7693], ["O", "1a", 0.3632, 0.7748, 0.5244], ["O", "1a", 0.523, 0.9617, 0.8927], ["O", "1a", 0.6296, 0.9475, 0.2353], ["O", "1a", 0.7198, 0.3307, 0.1034], ["O", "1a", 0.7363, 0.3147, 0.7718], ["O", "1a", 0.8966, 0.6688, 0.6598]]}}, "notes_on_the_results": {"notes": ["Through its 10 O, Sr1 shares a face with 1 Sr, edges with 1 Sr and 5 As, and corners with 4 Sr and 5 As. Through its 8 O, Sr2 shares a face with 1 Sr, edges with 1 Sr and 3 As, and corners with 2 Sr and 7 As. Through its 3 O, each As shares edges with 0 to 3 Sr, and corners with 1 to 3 Sr and 2 to 3 As (As–O–As 113 to 125°).", "The relaxed crystal is itself among the listed phases, one built by analogy with a form of Ba₂As₆O₁₁.", "No moments survive from a start with parallel spins.", "The band gap is indirect, from the zone-boundary point k = (0.5, 0, 0) to Γ. The least direct gap lies at a point near k = (0.22, 0.03, −0.12). Here k is in the reciprocal axes of the conventional cell."]}, "run_times": {"relaxation_and_ground_state": ["The learned potential PET-MAD, first guess at the structure, which DFT may not use (19 atoms): 14 s on 4 vCPUs (Intel Xeon).", "r²SCAN single point, 2 runs (19 atoms): 15 s (36 k-points, spin-polarised) and 22 s (140 k-points) on 16 vCPUs (AMD EPYC).", "r²SCAN relaxation (19 atoms, 36 k-points, 8 steps): 21 s on 16 vCPUs (AMD EPYC).", "r²SCAN single point with band energies, 3 runs (19 atoms, 36 k-points): from 11 s (bands at 15 k-points) to 31 s (bands at 129 k-points) on 16 vCPUs (AMD EPYC), summing to 56 s.", "Together these used 31 vCPU-minutes."]}}